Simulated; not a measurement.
{"formula": "AgI2", "space_group": "P-1", "property": "Bader charges", "method": {"name": "r²SCAN+rVV10, with Bader's analysis of the density", "program": "our DFT code", "known_error": "In our tests on over 100 crystals, our DFT code's and VASP's mean charges of an element differed by 0.01 e in the median, and by about 0.3 e at most, in perchlorates, where our DFT code's match a calculation with all the electrons."}, "notes": ["Sites are numbered by element in the order of the structure's list, and are given only where an element's atoms differ by 0.05 e or more.", "A Bader charge is not an oxidation state: in a salt it's usually smaller, and in an alloy it also counts how the atoms share the space.", "Our own script averages the atoms' charges, and gives any maximum of the density on a bond between two like atoms of a non-metal or metalloid to those atoms.", "The values leave out spin–orbit coupling."], "caution": "The crystal's structure or ground state is in some doubt; see the notes after the results.", "values": {"mean_charges_e": {"Ag": 0.34, "I": -0.17}, "charges_of_unlike_sites_e": {"I1": -0.3, "I2": -0.03}, "mean_basin_volumes_Å3": {"Ag": 22.6, "I": 41.6}}, "structure": {"cell": {"a": 4.574, "b": 5.346, "c": 9.126, "alpha": 100.61, "beta": 101.2, "gamma": 98.26}, "sites": [["Ag", "2i", 0.212, -0.0012, 0.1376], ["I", "2i", 0.2233, 0.6728, 0.8509], ["I", "2i", 0.2899, 0.7871, 0.3999]], "relaxed_in": "r²SCAN+rVV10", "starting_structure": "a calculated one from the Alexandria database"}, "ground_state": {"method": "r²SCAN+rVV10", "program": "our DFT code", "energy_above_hull_meV_per_atom": 10, "magnetic_order": "none"}, "notes_on_the_results": {"notes": ["The remaining notes are on the crystal's structure and ground state.", "At its size, the gap in r²SCAN+rVV10 is typically 20 to 40% too narrow, by our tests, and can be under half the real one."]}, "run_times": {"this_property": ["Our DFT code, r²SCAN+rVV10 single point with Bader charges (6 atoms, 196 k-points): 11 s on 16 vCPUs (Intel Xeon)."]}}